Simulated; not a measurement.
{"formula": "AgBi3O2(PO4)2", "space_group": "P1", "property": "point defect", "of": {"defect": "interstitial O"}, "method": {"name": "HSE06 supercell at one k-point, with the atoms held where r²SCAN left them after a search in PBEsol, and corrected for its size", "program": "VASP 6.6.1, with our DFT code for the band gap and the permittivities, and pydefect 0.10.1 for the correction"}, "notes": ["Charges from 0 to −2 were calculated, in a supercell of 80 atoms whose images lie 10.8 Å apart. There, at one mean-value k-point, away from Γ, VASP relaxed nine defect structures with PBEsol, and then, with r²SCAN, the best at each charge that the defect held. A relaxation stops, often at its first step in the second functional, once it is predicted to gain under 4 meV more in the first or 8 meV in the second, and that gain is counted. One that runs out of steps may have up to 50 meV left. The size correction (after Kumagai and Oba) uses a static permittivity of 17 to 32 by axis.", "Each charge's spin was chosen at a k-point that splits degenerate levels, and in PBEsol unless another came close there, so a higher one may be the true one. Only its likeliest places were calculated, so a lower one may have been missed. Only the nearest neighbours are listed, so longer bonds may be left out.", "The remaining notes are on the crystal's structure and ground state.", "r²SCAN puts Cu's and Ag's filled d levels too high, so such a compound's gap is typically 0.8 to 1.5 eV too narrow, and can close.", "With spin–orbit coupling a gap in r²SCAN is usually too narrow, so it needn't be nearer the real one than the gap without."], "caution": "Some of these results are doubtful; see the notes after them.", "values": {"host_band_gap_eV": 3.72, "stable_charges": [0, -1, -2], "further_charges_may_be_stable": true, "transition_levels": [{"charges": "0/-1", "above_valence_band_eV": 1.32, "below_conduction_band_eV": 2.4}, {"charges": "-1/-2", "above_valence_band_eV": 1.49, "below_conduction_band_eV": 2.23}]}, "structure": {"cell": {"a": 5.673, "b": 6.636, "c": 6.885, "alpha": 105.64, "beta": 109.56, "gamma": 99.34}, "sites": [["Ag", "1a", 0, 0, 0], ["Bi", "1a", 0.18, 0.5857, 0.072], ["Bi", "1a", 0.4304, 0.1922, 0.7336], ["Bi", "1a", 0.7499, 0.4104, 0.327], ["P", "1a", 0.3911, 0.6506, 0.6555], ["P", "1a", 0.8098, 0.9665, 0.4295], ["O", "1a", 0.2112, 0.6411, 0.4251], ["O", "1a", 0.2132, 0.5123, 0.7303], ["O", "1a", 0.3527, 0.3189, 0.064], ["O", "1a", 0.5036, 0.8876, 0.8157], ["O", "1a", 0.5965, 0.0818, 0.4408], ["O", "1a", 0.6054, 0.5406, 0.6436], ["O", "1a", 0.6696, 0.7254, 0.2754], ["O", "1a", 0.8249, 0.3502, 0.0138], ["O", "1a", 0.9751, 0.0839, 0.3334], ["O", "1a", 0.9912, 0.9746, 0.6555]], "relaxed_in": "r²SCAN", "starting_structure": "a guess, made by putting other elements into another crystal's structure, and relaxing or resizing it with learned potentials"}, "ground_state": {"method": "r²SCAN", "program": "our DFT code", "energy_above_hull_meV_per_atom": 5, "magnetic_order": "none"}, "notes_on_the_results": {"notes": ["VASP then ran HSE06 on three of the defect's structures and on the perfect cell, with the atoms held. Those are the states that were stable in r²SCAN or might become so, and the hybrid hasn't tested any other charge. The valence-band top is the perfect cell's highest level, moved by r²SCAN's step from its k-point to the true top, and the gap of 3.7 eV is HSE06's by our DFT code. These values leave out spin–orbit coupling, which narrows the ground state's gap by 0.46 eV.", "As the Fermi level rises through the gap, the defect's charge goes from 0 to −1, then −2. (0/−1) lies 1.32 eV above the valence-band top and 2.40 eV below the conduction-band bottom. (−1/−2) lies 1.49 eV above the valence-band top and 2.23 eV below the conduction-band bottom. No positive state was found to be stable in the gap.", "Counting from the valence-band top, the study from r²SCAN's energies, in the same gap, has (0/−2) at 1.61 eV.", "At a charge of −2, it has 1 P at 1.62 Å and 1 Bi at 2.19 Å, and one O atom has moved 1.2 Å away from it. At a charge of −1, with one unpaired electron and 78% of the atoms' spin on one Ag and one O, it has 1 Ag at 1.98 Å and 1 Bi at 2.03 Å. At a charge of 0, it has 1 Ag at 1.92 Å and 1 Bi at 2.01 Å.", "At a charge of 0, HSE06 leaves a force of 0.9 eV/Å, net of any in the perfect cell, on an atom, so that state might gain up to some tenths of an eV by relaxing.", "No run was made at a positive charge, since the search stops where PBEsol shows no level of the defect's own for more holes, so such a state isn't ruled out.", "The charge −1 is stable by only 0.08 eV, which is within this method's error, so it may not be stable at all. In such a compound of Bi, HSE06's gap may be too wide as well as too narrow, and the levels' depths err with it."], "on_the_method": {"known_error": "This sort of defect wasn't checked systematically, but donors' levels deeper than 0.1 eV were 0.3 eV from measured ones on average, and anion vacancies' 0.5 eV."}}, "run_times": {"this_property": ["Our DFT code, r²SCAN single point (16 atoms, 48 k-points): 19 s on 4 vCPUs (AMD EPYC).", "Our DFT code, HSE06 single point with band energies (16 atoms, 48 k-points, bands at 3 k-points): 3.0 min on 16 vCPUs (AMD EPYC).", "Our DFT code, r²SCAN single point with band energies (16 atoms, 100 k-points, bands at 4 k-points): 12 s on 16 vCPUs (AMD EPYC).", "Our DFT code, r²SCAN DFPT Γ-point phonons, permittivity and Born charges with their ground state (16 atoms, 80 k-points, further k-points of its own for the field's response): 92 s on 16 vCPUs (AMD EPYC).", "pydefect, finite-size charge corrections, 8 runs: 3 s each on 4 vCPUs (AMD EPYC), summing to 24 s.", "Its runs, timed or not, include those on the perfect crystal, and the semilocal search for the defect's structures."]}}